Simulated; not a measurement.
{"formula": "HfCo5B2", "space_group": "Immm", "property": "Bader charges", "method": {"name": "r²SCAN, with Bader's analysis of the density", "program": "our DFT code", "known_error": "In our tests on over 100 crystals, our DFT code's and VASP's mean charges of an element differed by 0.01 e in the median, and by about 0.3 e at most, in perchlorates, where our DFT code's match a calculation with all the electrons."}, "notes": ["Sites are numbered by element in the order of the structure's list, and are given only where an element's atoms differ by 0.05 e or more.", "A Bader charge is not an oxidation state: in a salt it's usually smaller, and in an alloy it also counts how the atoms share the space.", "Our own script averages the atoms' charges, and gives any maximum of the density on a bond between two like atoms of a non-metal or metalloid to those atoms.", "Electrons between the atoms, as in an electride, count as an atom's unless the density has a maximum there.", "The values leave out spin–orbit coupling.", "The remaining notes are on the crystal's structure and ground state.", "r²SCAN puts the magnetic metals Cr, Fe and Co too low in energy beside many of their compounds, so one that has been made can seem unstable, most of all where that element is among its competing phases.", "r²SCAN can give a metal moments that are too large, or that the real one lacks, and can choose the wrong order."], "values": {"mean_charges_e": {"Hf": 1.78, "Co": -0.08, "B": -0.69}, "charges_of_unlike_sites_e": {"Co1": -0.02, "Co2": -0.1}, "mean_basin_volumes_Å3": {"Hf": 12.5, "Co": 10.7, "B": 8.8}}, "structure": {"cell": {"a": 3.156, "b": 6.39, "c": 8.307}, "sites": [["Hf", "2a", 0, 0, 0], ["Co", "2d", 0.5, 0, 0.5], ["Co", "8l", 0, 0.1918, 0.3466], ["B", "4j", 0.5, 0, 0.2481]], "relaxed_in": "r²SCAN", "starting_structure": "a calculated one from the Alexandria database"}, "ground_state": {"method": "r²SCAN", "program": "our DFT code", "energy_above_hull_meV_per_atom": 158, "magnetic_order": "ferromagnetic"}, "run_times": {"this_property": ["Our DFT code, r²SCAN single point with Bader charges (8 atoms, 1,152 k-points, spin-polarised): 33 s on 16 vCPUs (AMD EPYC)."]}}